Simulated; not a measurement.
{"step": "BHF* → BH* + F*", "face": "Ir(111)", "about": "Part of a network of reactions for the thermal atomic layer deposition of Ir on itself. The slab was cut from the crystal at rev-vdW-DF2's lattice (a = 3.859 Å), and is 11.1 Å thick, with its lowest 67% of atoms held. In rev-vdW-DF2's tests of this slab with Cl, CO and an adatom, a finer k-mesh than the energies' moved an energy of adsorption by up to 0.02 eV (1.0%), a wider cell (where the site was the same) by 0.05 eV (2.3%), and more held layers by 0.06 eV (2.9%), where the percentages are of those energies' mean size.", "method": "Plane-wave PAW DFT in our DFT code. rev-vdW-DF2 made the structures and vibrations, from starts that learned potentials proposed, and r²SCAN+rVV10, optB88-vdW and RPBE are single points on those structures. optB88-vdW is close kin to rev-vdW-DF2, so their agreement shows little, and RPBE has no dispersion, so it binds large fragments too weakly. A star marks what is adsorbed. Each fragment is alone in its cell on a clean face, where a film that grows is crowded and rough. Energies are electronic, with no zero-point energy unless they say so. The slab is Ir96, with its lowest 64 atoms held, in a cell of 1.03 nm² by 27.5 Å, with a dipole correction. Its k-mesh is 2×2 shifted for structures and 3×3 shifted for energies, which are extrapolated from a Gaussian smearing of 0.2 eV. Each energy had a search for lower electronic states. rev-vdW-DF2's also tested for a magnet, and the other methods have spin only where it found one. Wavenumbers are with the slab held still, so by the reduced mass the stretch of a bond to one of its atoms is too low, by up to about half where that atom is much the lighter. Reactants and products are each at their lowest found, and apart, from runs that aren't among those timed here. Atoms count as bonded within 1.22 times the sum of their covalent radii plus 0.1 Å, and hollows of different stacking aren't told apart.", "search": "The learned potential PET-MAD began 36 scans and 80 guesses with the bonds half made, and refined the lowest. Another learned potential climbed from 32 copies of the lowest tops. DFT tried 1 of the lowest paths, and a lower one may exist. Moves between sites and conformers are taken to be faster than the step. One calculator jumped between all these structures, which is the likely cause of any warning on its trajectory's energy.", "known_errors": ["Against 15 barriers of small molecules on Ru, Rh, Ir and NiAl, derived from measurements (three are those of functionals that match molecular beams, one of them RPBE), the mean absolute error was 0.41 eV (46% of the mean size) in rev-vdW-DF2, 0.50 (55%) in r²SCAN+rVV10, 0.35 (39%) in optB88-vdW and 0.16 (18%) in RPBE. On average rev-vdW-DF2 put the 7 from the gas 0.56 eV (77%) too low, the 5 splittings on the surface 0.29 eV (31%) too low and the 3 recombinations 0.28 eV (22%) too high. In rev-vdW-DF2, 29 differences between them of over 0.2 eV (0.87 on average) were 58% off, and 86% had the right sign. So rev-vdW-DF2 missed our pass mark (0.2 eV and 25%, with differences under 50% off and 85% right in sign). RPBE met it. Trends between faces are barely tested. No measured case had a halogen, a precursor or a large ligand, or was on Mo or a silicide.", "A random 162 steps were searched again on PET-MAD alone, about three times as hard and from another seed. In rev-vdW-DF2 its top was over 0.1 eV lower (about 14% of a typical barrier) in 24, and that much higher in 11. Only 10 of the lower ones were converged saddles that lead to the products, and those were at most 0.5 eV lower.", "As a test of the program alone, VASP made r²SCAN+rVV10 single points on the same structures for 1099 steps of smaller fragments without spin. Its barriers differed from our DFT code's by a mean 0.004 eV (0.6% of their mean size), and by at most 0.03."], "outcome": "On the lowest proposed path DFT couldn't converge this step's saddle, so the barrier is only an estimate, which may be too high or too low. The top is no stationary point: DFT relaxed it with its reacting coordinates held where PET-MAD's path was highest, and with springs on any other bond within the adsorbate that was about to part. ", "reaction_energy_eV": {"rev-vdW-DF2": 0.49, "r²SCAN+rVV10": 0.39, "optB88-vdW": 0.57, "RPBE": 0.56, "range": "0.18 eV, 36% of their mean size (0.18 eV without RPBE)", "signs": "agree"}, "in_rev-vdW-DF2": {"apart": {"BHF*": "B to 1 Ir", "BH*": "B to 3 Ir", "F*": "F to 1 Ir"}, "at_the_top": {"bonds_to_the_slab_Å": {"B1–Ir(s)": [2.05, 2.07, 2.32], "F3–Ir(s)": [2.16, 2.24]}, "own_bonds_Å": {"B1–H2": 1.2}, "bader_charge_e": -0.26, "bader_charges_e": {"B1": 0.86, "H2": -0.53, "F3": -0.58}, "work_function_eV": {"clean": 5.75, "with_it": 5.91}, "d_band_centre_of_the_bonded_atoms_when_clean_eV": -2.13, "largest_move_of_a_slab_atom_Å": 0.15, "wavenumbers_cm-1": "98 126 144 356 379 587 591 628 2570", "structure_Å": "B1 0.00 0.00 1.51; H2 0.02 -0.03 2.71; F3 0.73 -3.18 1.80; Ir(s) -0.02 -1.87 0.14; Ir(s) -1.38 0.50 0.08; Ir(s) 1.42 0.49 0.08; Ir(s) 1.36 -4.23 0.02"}}, "run_times": ["a search for a fragment's poses with the learned potential PET-MAD (99 atoms): 222 s on 16 vCPUs (Intel Xeon).", "a search for a step's saddles with the learned potential PET-MAD (99 atoms): 3,206 s on 16 vCPUs (AMD EPYC).", "rev-vdW-DF2 search for a saddle and its ends in our DFT code, with the learned potential PET-MAD choosing the steps, 2 runs (99 atoms): 1,038 to 3,571 s each on 16 vCPUs (AMD EPYC, Intel Xeon).", "rev-vdW-DF2 relaxation of a slab in our DFT code (96 atoms): 58 s on 16 vCPUs (AMD EPYC).", "rev-vdW-DF2 single point on a slab in our DFT code, with a search for lower electronic states, 3 runs (96 to 99 atoms): 30 to 1,580 s each on 16 vCPUs (AMD EPYC, Intel Xeon).", "r²SCAN+rVV10 single point on a slab in our DFT code, with a search for lower electronic states, 2 runs (96 to 99 atoms): 206 to 293 s each on 16 vCPUs (AMD EPYC).", "optB88-vdW single point on a slab in our DFT code, with a search for lower electronic states, 2 runs (96 to 99 atoms): 52 to 149 s each on 16 vCPUs (AMD EPYC, Intel Xeon).", "RPBE single point on a slab in our DFT code, with a search for lower electronic states, 2 runs (96 to 99 atoms): 39 to 71 s each on 16 vCPUs (AMD EPYC, Intel Xeon).", "searches for saddles and their ends with a learned potential, and not DFT (99 atoms): 11 s on one shared H100.", "rev-vdW-DF2 force constants of an adsorbate by finite differences in our DFT code (99 atoms): 1,495 s on 16 vCPUs (Intel Xeon)."]}